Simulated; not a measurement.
{"formula": "Ru2TiSn", "space_group": "Fm-3m", "property": "point defect", "of": {"defect": "B on Sn's site"}, "method": {"name": "r²SCAN supercell at one k-point, searched from several starting structures in PBEsol, corrected for its size, and set against HSE06's band edges", "program": "VASP 6.6.1, with our DFT code for the band edges and the permittivity, and pydefect 0.10.1 for the correction", "known_error": "Twenty-four acceptors' levels were 0.26 eV from measured ones on average, and mostly too deep; formation energies were 0.5 eV off for Schottky and Frenkel pairs, nearly all in halides, and a like calculation of neutral oxygen vacancies was 0.8 eV off."}, "notes": ["This method can miss carriers that trap themselves on low-spin Co in its oxides, so it may miss one on Ru here, and a shallow level may in truth be deep.", "Only the nearest neighbours are listed, so longer bonds may be left out.", "The remaining notes are on the crystal's structure and ground state.", "In an intermetallic compound, boride, carbide or silicide of a transition metal, the gap in r²SCAN can be too wide as well as too narrow."], "caution": "Some of these results are doubtful; see the notes after them.", "structure": {"cell": {"a": 6.252}, "sites": [["Ru", "8c", 0.25, 0.25, 0.25], ["Ti", "4a", 0, 0, 0], ["Sn", "4b", 0.5, 0.5, 0.5]], "relaxed_in": "r²SCAN", "starting_structure": "a calculated one from the Materials Cloud three-dimensional crystals database, as copied in the data set Massive Atomic Diversity"}, "values": {"host_band_gap_eV": 0.67, "stable_charges": [0, -1], "transition_levels": [{"charges": "0/-1", "above_valence_band_eV": 0.0, "below_conduction_band_eV": 0.67, "kind": "shallow acceptor"}], "formation_energy_with_fermi_level_at_valence_band_top_eV": {"0": 1.9, "-1": 1.9}, "formation_energy_with_fermi_level_in_mid_gap_eV": 1.56, "growth_for_these_energies": {"favours_the_defect": "most", "chemical_potentials_from_elements_at_0_K_eV": {"B": -0.77, "Sn": -0.79}, "in_equilibrium_with": ["elemental Ru", "solid TiB₂ from the Materials Project", "solid Ti₁₁Ru₁₈B₈ (structure by analogy)"]}}, "ground_state": {"method": "r²SCAN", "program": "our DFT code", "energy_above_hull_meV_per_atom": 0, "magnetic_order": "none"}, "notes_on_the_results": {"notes": ["Charges from +1 to −1 were calculated, in a supercell of 52 atoms whose images lie 9.9 Å apart. There, at one mean-value k-point, away from Γ, VASP relaxed nine defect structures with PBEsol, and then, with r²SCAN, the best at each charge that the defect held. A relaxation stops, often at its first step in the second functional, once it is predicted to gain under 4 meV more in the first or 8 meV in the second, and that gain is counted. One that runs out of steps may have up to 50 meV left. The size correction (after Kumagai and Oba) uses a static permittivity of 58, from our DFT code's perturbation theory with r²SCAN. That functional gives this crystal a direct gap of only 0.23 eV, so the permittivity is a rough one, from a coarse k-mesh that avoids the points of high symmetry.", "Aligned by the mean electrostatic potential, HSE06's valence-band top lies 0.22 eV below r²SCAN's, and its conduction-band bottom 0.29 eV above r²SCAN's, whose gap is 0.16 eV with the supercell's settings. These values leave out spin–orbit coupling, which hardly changes the ground state's gap. Unless it is said below, a deep level stays put while those edges move, so its depth changes by that edge's shift.", "The level (0/−1) is shallow: no deeper state of its hole was found by a search that began in PBEsol, and a hydrogen-like model with a calculated band mass of 0.27 free-electron masses binds it by under 0.01 eV.", "At a charge of −1, it has 4 Ru at 2.24 to 2.27 Å and 5 Ti at 2.52 to 3.15 Å, where Sn had 8 Ru at 2.71 Å and 6 Ti at 3.13 Å (of which 4 Ru are now 3.03 to 3.09 Å away and 1 Ti is now 3.69 Å away), and lies 0.6 Å off the site."]}, "run_times": {"this_property": ["Our DFT code, r²SCAN single point (4 atoms, 5×5×5 k-mesh): 4 s on 4 vCPUs (Intel Xeon Platinum 8259CL).", "Our DFT code, HSE06 single point (4 atoms, 6×6×6 k-mesh): 9 s on 16 vCPUs (AMD EPYC).", "Our DFT code, HSE06 single point with band energies (4 atoms, 6×6×6 k-mesh, bands at 2 k-points): 22 s on 16 vCPUs (AMD EPYC).", "Our DFT code, r²SCAN single point with band energies (4 atoms, 7×7×7 k-mesh, bands at 4 k-points): 4 s on 4 vCPUs (AMD EPYC).", "Our DFT code, r²SCAN DFPT permittivity and Born charges with their ground state (4 atoms, 5×5×5 k-mesh): 42 s on 4 vCPUs (AMD EPYC).", "Our DFT code, r²SCAN DFPT Γ-point phonons with their ground state (4 atoms, 5×5×5 k-mesh): 69 s on 4 vCPUs (AMD EPYC).", "pydefect, finite-size charge corrections, 7 runs: 2 to 3 s each on 4 vCPUs (AMD EPYC), summing to 16 s.", "Its runs, timed or not, include those on the perfect crystal, and any on an element, but not those behind its hull of competing phases."]}}